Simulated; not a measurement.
{"formula": "NaAg2PO4", "space_group": "I-42m", "property": "orbital make-up of the electronic states", "method": {"name": "r²SCAN, with Löwdin's projections of the states", "program": "our DFT code", "known_error": "In our tests on 61 crystals, our DFT code and VASP agreed within 0.05 eV on a centre and 1 point on a share nine times in ten, but another choice of orbitals often changes a share by 10 to 60% of itself, and typically moves a centre by 0.1 eV, or by 0.3 for an early metal's d and 0.7 for a metal's p."}, "notes": ["Our DFT code projects the states on free atoms' orbitals, made orthogonal by Löwdin's method, and our own script averages over energy, so counts and shares are approximate.", "A shell's centre is the mean energy of the middle 80% of its filled states, over all its element's atoms, and its marks are the means around their 10% and 90% points. Its count includes its share of the bonds, so a formally empty shell has one too.", "What a shell has below the lowest energy that is counted, as in the 2s bands of N, O and F, is left out, so its count can be short.", "Energies are from the valence-band top, and states are counted down to −12 eV. A shell may have gaps between its marks, so its centre is a mean and needn't be a level. Weight in a distant band can pull a mark far out, and the centre too.", "The shares of the highest filled and the lowest empty state are means over any states that are degenerate with them. Those within 0.3 eV can differ, since a flatter band nearby can outweigh that state.", "The remaining notes are on the crystal's structure and ground state.", "r²SCAN puts Cu's and Ag's filled d levels too high, so such a compound's gap is typically 0.8 to 1.5 eV too narrow, and can close."], "caution": "Some of these results are doubtful; see the notes after them.", "values": {"filled_shells": {"Ag 4d": {"electrons_per_atom": 9.9, "centre_eV": -2.78, "lower_mark_eV": -4.6, "upper_mark_eV": -1.4}, "P 3p": {"electrons_per_atom": 1.1, "centre_eV": -6.7, "lower_mark_eV": -7.2, "upper_mark_eV": -3.7}, "O 2p": {"electrons_per_atom": 5.1, "centre_eV": -4.53, "lower_mark_eV": -7.5, "upper_mark_eV": -1.7}}, "shares_within_0.3_eV_of_the_valence_band_top_percent": {"O 2p": 51, "Ag 4d": 47, "the rest": 1}, "shares_within_0.3_eV_of_the_conduction_band_bottom_percent": {"Ag 4d": 6, "O 2p": 4, "the rest": 90}, "shares_of_the_highest_filled_state_percent": {"O 2p": 54, "Ag 4d": 46, "the rest": 1}, "shares_of_the_lowest_empty_state_percent": {"Ag 4d": 6, "O 2p": 1, "the rest": 93}}, "structure": {"cell": {"a": 5.986, "c": 5.937}, "sites": [["Na", "2a", 0, 0, 0], ["Ag", "4d", 0, 0.5, 0.25], ["P", "2b", 0, 0, 0.5], ["O", "8i", 0.1489, 0.1489, 0.3475]], "relaxed_in": "r²SCAN", "starting_structure": "a calculated one from the Open Quantum Materials Database"}, "ground_state": {"method": "r²SCAN", "program": "our DFT code", "energy_above_hull_meV_per_atom": 32, "magnetic_order": "none"}, "notes_on_the_results": {"notes": ["The rest of the states lies in shells that aren't named, such as most elements' outer s, or in no orbital, as between the atoms. At the conduction-band bottom it is so large that the named shells are a poor description. Most metals' empty p shells aren't projected on, so their neighbours' counts and shares take in part of that weight."]}, "run_times": {"this_property": ["Our DFT code, r²SCAN single point with density of states (8 atoms, 7×7×7 k-mesh, 13×13×13 k-mesh for the density of states): 6 s on 16 vCPUs (AMD EPYC)."]}}